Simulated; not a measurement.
{"formula": "Pd4B", "space_group": "C2/c", "property": "Bader charges", "method": {"name": "r²SCAN, with Bader's analysis of the density", "program": "our DFT code", "known_error": "In our tests on over 100 crystals, our DFT code's and VASP's mean charges of an element differed by 0.01 e in the median, and by about 0.3 e at most, in perchlorates, where our DFT code's match a calculation with all the electrons."}, "notes": ["Sites are numbered by element in the order of the structure's list, and are given only where an element's atoms differ by 0.05 e or more.", "A Bader charge is not an oxidation state: in a salt it's usually smaller, and in an alloy it also counts how the atoms share the space.", "Our own script averages the atoms' charges, and gives any maximum of the density on a bond between two like atoms of a non-metal or metalloid to those atoms.", "Electrons between the atoms, as in an electride, count as an atom's unless the density has a maximum there."], "values": {"mean_charges_e": {"Pd": -0.11, "B": 0.43}, "charges_of_unlike_sites_e": {"Pd1": -0.13, "Pd2": -0.08}, "mean_basin_volumes_Å3": {"Pd": 15.6, "B": 5.6}}, "structure": {"cell": {"a": 5.748, "b": 11.534, "c": 4.955, "beta": 124.11}, "sites": [["Pd", "8f", 0.2435, 0.0579, 0.2509], ["Pd", "8f", 0.2463, 0.186, 0.7422], ["B", "4e", 0, 0.6786, 0.25]], "relaxed_in": "r²SCAN", "starting_structure": "a calculated one from the Alexandria database"}, "ground_state": {"method": "r²SCAN", "program": "our DFT code", "energy_above_hull_meV_per_atom": 0, "magnetic_order": "none"}, "run_times": {"this_property": ["Our DFT code, r²SCAN single point with Bader charges (10 atoms, 720 k-points): 15 s on 16 vCPUs (AMD EPYC)."]}}